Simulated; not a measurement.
{"formula": "AgInTeS", "space_group": "Cc", "property": "surface energy and band edges", "of": {"face": "(1 1 -1)", "terminations": ["S, with In at 0.47 Å beneath it as cut", "Ag, with S at 0.66 Å beneath it as cut"]}, "method": {"name": "r²SCAN+rVV10 on a slab", "program": "dft"}, "notes": ["The cut breaks 4.8 Ag–S (2.52 to 2.55 Å), 2.4 Ag–Te (2.82 Å) and 2.4 In–S (2.50 Å) bonds per nm², for the two new faces together.", "The slab's two sides differ, so its energy and stress are their means, and any pair of numbers is in the order of the terminations.", "The slab is bare and stoichiometric. A learned potential (PET-OMat) chose its cut.", "The values leave out spin–orbit coupling.", "The remaining notes are on the crystal's structure and ground state.", "r²SCAN+rVV10 puts Cu's and Ag's filled d levels too high, so such a compound's gap is typically 0.6 to 1.1 eV too narrow, and can close."], "caution": "Some of these results are doubtful; see the notes after them.", "structure": {"cell": {"a": 8.691, "b": 8.729, "c": 7.32, "beta": 124.99}, "sites": [["Ag", "4a", 0, 0.1568, 0], ["In", "4a", 0.0345, 0.3861, 0.5001], ["Te", "4a", 0.1433, 0.1172, 0.7469], ["S", "4a", 0.1464, 0.3856, 0.2531]], "relaxed_in": "r²SCAN+rVV10", "starting_structure": "a calculated one from the Open Quantum Materials Database", "slab": {"atoms": 32, "thickness_A": 21.8, "surface_cell": {"a": 6.16, "b": 7.42, "gamma": 113.8}}}, "values": {"mean_surface_energy_J_per_m2": null, "ionisation_energy_eV": null, "electron_affinity_eV": null}, "ground_state": {"method": "r²SCAN+rVV10", "program": "dft", "energy_above_hull_meV_per_atom": 34, "magnetic_order": "none"}, "notes_on_the_results": {"notes": ["As cut, the slab has an electric field inside, from a polar cut or from charge that passes between its sides, and it wasn't relaxed. Another termination of this face needn't have one. Such a field tilts a slab's levels, and makes its energy depend on its thickness. So its figures are unreliable, and none is given as a value."], "on_the_method": {"known_error": "None applies, since it gives no value."}}, "run_times": {"this_property": ["The learned potential PET-OMat, first guess at the structure, which DFT may not use (8 atoms): 8 s on 4 vCPUs (AMD EPYC).", "The learned potential PET-OMat, screening and relaxations of candidate slabs, 3 runs (at most 128 atoms): from 30 s (1 face) to 7.3 min (13 faces) on 16 vCPUs, summing to 8.5 min.", "r²SCAN+rVV10 single point, 13 runs (cell with vacuum): from 19 s (24 atoms, 9 k-points) to 57 s (40 atoms, 16 k-points) on 16 vCPUs (AMD EPYC), summing to 8.4 min.", "r²SCAN+rVV10 single point, 5 runs: from 21 s (8 atoms, 128 k-points) to 54 s (24 atoms, 9 k-points, cell with vacuum) on 4 vCPUs (AMD EPYC), summing to 3.3 min.", "r²SCAN+rVV10 relaxation in a fixed cell, 8 runs (cell with vacuum): from 39 s (24 atoms, 12 k-points, 5 steps) to 75 s (40 atoms, 12 k-points, 6 steps) on 16 vCPUs (AMD EPYC), summing to 7.5 min.", "r²SCAN+rVV10 single point with band energies, 4 runs (bands at 20 k-points, cell with vacuum): from 51 s (32 atoms, 20 k-points) to 2.0 min (40 atoms, 16 k-points) on 16 vCPUs (AMD EPYC), summing to 5.7 min.", "r²SCAN+rVV10 single point with band energies, 2 runs (8 atoms, bands at 1 k-point): 14 s (75 k-points) and 15 s (80 k-points) on 4 vCPUs (AMD EPYC).", "HSE06 single point with band energies (8 atoms, 75 k-points, bands at 1 k-point): 43 s on 16 vCPUs (AMD EPYC).", "HSE06 single point, 4 runs (24 atoms, 9 k-points, cell with vacuum): 8.4 to 13 min each on 16 vCPUs (AMD EPYC), summing to 47 min.", "Together these used 21 vCPU-hours.", "These runs were for 5 cuts of its faces together."]}}